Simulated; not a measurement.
{"formula": "GdTi0.5Al0.5O3", "space_group": "Pnma", "property": "random alloy", "of": {"alloy": "GdTi1-xAlxO3", "x": 0.5}, "method": {"name": "r²SCAN+U (U = 1.4 eV on Ti) on a special quasirandom cell of 80 atoms, at 0 K and without the entropy of mixing; the gap is HSE06's without spin–orbit coupling, from that cell's highest filled level to its lowest empty one", "program": "The DFT code, and icet 4.0 for the arrangement", "known_error": "In our tests on seven magnetic oxides of Ti or V, HSE06's gap was 0.9 to 2.2 eV wider than the measured one."}, "notes": ["The gap is that of one small arrangement, whose outermost levels may lie on a few atoms, so it can differ in a larger cell.", "r²SCAN+U can choose the wrong magnetic order for an end member, or give one to a crystal that really has none.", "The distances are means over each shared site's 6 nearest atoms."], "values": {"band_gap_eV": 2.25, "mixing_energy_meV_per_atom": 18.9, "interaction_parameter_eV_per_shared_site": 0.378, "formation_energy_eV_per_atom": -3.589, "net_spin_moment_μB_per_atom": 1.3, "mean_sizes_of_spin_moments_in_atomic_spheres_μB": {"Gd": 6.84, "Ti": 0.65}, "density_g_per_cm3": 7.21, "volume_Å3_per_atom": 11.17, "volume_above_vegards_law_percent": 0.7, "mean_nearest_neighbour_distances_Å": {"Ti–O": 2.03, "Al–O": 1.94}}, "structure": {"cell": {"a": 5.565, "b": 7.544, "c": 5.322}, "sites": [["Gd", "4c", 0.0625, 0.25, 0.4833], [{"Ti": 0.5, "Al": 0.5}, "4a", 0, 0, 0], ["O", "4c", 0.4745, 0.25, 0.5956], ["O", "8d", 0.1998, 0.5482, 0.7013]], "relaxed_in": "r²SCAN+U", "starting_structure": "one between the relaxed GdTiO3 and GdAlO3, both begun in the structure of GdTiO3, which is a calculated one from the Materials Project"}, "ground_state": {"method": "r²SCAN+U", "program": "dft", "energy_above_hull_meV_per_atom": 19}, "notes_on_the_results": {"notes": ["The cell's spins were started in the ferrimagnetic order that was found for GdTiO3, with its ions' orbitals filled as in the end members. Another cell, which was started in GdAlO3's order, gave a mixing energy of 21.4 meV per atom, at x = 0.5. No other start was tried, so a lower state may exist, and a real alloy's spins may be disordered. The mixing energy is taken from each end member's own lowest state, which for GdAlO3 is antiferromagnetic.", "Of its spins, 8 of the 8 on Ti ended against the net moment, and none had turned over.", "The structure is the supercell's average, in GdTiO3's symmetry, and the atoms lie up to 0.12 Å from its sites. A learned potential took the relaxation's first steps, and DFT finished it.", "The formation energy is relative to ferromagnetic hcp Gd, fcc Al, Ti's fitted energy and O₂'s fitted energy."]}, "run_times": {"this_property": ["r²SCAN+U single point, 27 runs (20 atoms, spin-polarised): from 12 s (24 k-points, light settings) to 42 s (180 k-points) on 4 vCPUs, summing to 11 min.", "r²SCAN+U single point, 18 runs (spin-polarised): from 9 s to 32 s (both of those: 20 atoms, 36 k-points, light settings) on 16 vCPUs, summing to 5.0 min.", "r²SCAN+U search for the lowest filling of the orbitals, 2 runs (20 atoms, 18 k-points, spin-polarised, light settings): 18 s to 3.8 min each on 4 vCPUs.", "r²SCAN+U relaxation, 2 runs (20 atoms, spin-polarised): 14 s (36 k-points, 6 steps) and 60 s (90 k-points, 8 steps) on 16 vCPUs.", "r²SCAN+U single point with band energies, 3 runs (20 atoms, 180 k-points, spin-polarised): from 13 s (bands at 10 k-points) to 26 s (bands at 73 k-points) on 16 vCPUs (AMD EPYC), summing to 56 s.", "The learned potential PET-OMat, first guess at the structure, which DFT may not use (20 atoms): 10 s on 4 vCPUs (AMD EPYC).", "r²SCAN single point, 10 runs (20 atoms, spin-polarised): from 13 s to 27 s (both of those: 54 k-points, light settings) on 4 vCPUs (AMD EPYC), summing to 3.1 min.", "r²SCAN single point, 11 runs (spin-polarised): from 8 s (40 atoms, 3×3×3 k-mesh, light settings) to 23 s (20 atoms, 200 k-points) on 16 vCPUs, summing to 2.5 min.", "r²SCAN relaxation, 2 runs (20 atoms, spin-polarised): 11 s (36 k-points, 6 steps) and 13 s (54 k-points, 5 steps) on 16 vCPUs (AMD EPYC).", "r²SCAN single point with band energies, 3 runs (20 atoms, 200 k-points, spin-polarised): from 25 s (bands at 81 k-points) to 27 s (bands at 22 k-points) on 16 vCPUs (AMD EPYC), summing to 78 s.", "The learned potential PET-OMat, relaxations of the shaken end members, with the choice of their supercell (80 atoms): 34 s on 4 vCPUs (AMD EPYC).", "icet and the learned potential PET-OMat, search for a special quasirandom structure, and its relaxation to start DFT from (80 atoms): 48 s on 4 vCPUs (AMD EPYC).", "r²SCAN+U relaxation, 2 runs (80 atoms, 3×3×3 k-mesh, spin-polarised, 6 steps): 7.7 to 7.8 min each on 16 vCPUs (AMD EPYC).", "r²SCAN+U single point, 2 runs (80 atoms, 48 k-points, spin-polarised): 5.7 to 6.5 min each on 16 vCPUs (AMD EPYC).", "r²SCAN+U single point with band energies, 2 runs (80 atoms, 48 k-points, spin-polarised): 6.7 min (bands at 14 k-points) and 9.7 min (bands at 37 k-points) on 16 vCPUs (AMD EPYC).", "HSE06 single point with band energies (80 atoms, 8 k-points, bands at 1 k-point, spin-polarised): 3.4 min on 32 vCPUs (AMD EPYC).", "Together these used 18 vCPU-hours.", "Its runs, timed or not, include those on its pure end members."]}}